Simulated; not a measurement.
{"formula": "RbPaS3", "space_group": "Pm-3m", "property": "point defect", "of": {"defect": "interstitial Pa"}, "method": {"name": "HSE06 supercell at one k-point, with the atoms held where r²SCAN+rVV10 left them after a search in PBEsol, and corrected for its size", "program": "VASP 6.6.1, with our DFT code for the band gap and the permittivities, and pydefect 0.10.1 for the correction"}, "notes": ["Charges from +5 to −1 were calculated, in a supercell of 50 atoms whose images lie 11.7 Å apart. There, at one mean-value k-point, away from Γ, VASP relaxed 26 defect structures with PBEsol, and then, with r²SCAN+rVV10, the best at each charge that the defect held. A relaxation stops, often at its first step in the second functional, once it is predicted to gain under 4 meV more in the first or 8 meV in the second, and that gain is counted. One that runs out of steps may have up to 50 meV left. The size correction (after Kumagai and Oba) uses a static permittivity of 26.", "Each charge's spin was chosen at a k-point that splits degenerate levels, and in PBEsol unless another came close there, so a higher one may be the true one. Only its likeliest places were calculated, so a lower one may have been missed. Only the nearest neighbours are listed, so longer bonds may be left out.", "The remaining notes are on the crystal's structure and ground state.", "Few compounds of Pa have been made, so a missing competing phase is likelier than usual.", "The gap in r²SCAN+rVV10 is typically 20 to 30% too narrow, by our tests.", "With spin–orbit coupling a gap in r²SCAN+rVV10 is usually too narrow, so it needn't be nearer the real one than the gap without."], "caution": "Some of these results are doubtful; see the notes after them.", "structure": {"cell": {"a": 5.238}, "sites": [["Rb", "1a", 0, 0, 0], ["Pa", "1b", 0.5, 0.5, 0.5], ["S", "3c", 0, 0.5, 0.5]], "relaxed_in": "r²SCAN+rVV10", "starting_structure": "a calculated one from the Open Quantum Materials Database"}, "values": {"host_band_gap_eV": 2.12, "stable_charges": [4, 3, 2, 0], "further_charges_may_be_stable": true, "transition_levels": [{"charges": "+4/+3", "above_valence_band_eV": 1.0, "below_conduction_band_eV": 1.13}, {"charges": "+3/+2", "above_valence_band_eV": 1.38, "below_conduction_band_eV": 0.75}, {"charges": "+2/0", "above_valence_band_eV": 1.54, "below_conduction_band_eV": 0.58}]}, "ground_state": {"method": "r²SCAN+rVV10", "program": "our DFT code", "energy_above_hull_meV_per_atom": 0, "magnetic_order": "none"}, "notes_on_the_results": {"notes": ["VASP then ran HSE06 on six of the defect's structures and on the perfect cell, with the atoms held. Those are the states that were stable in r²SCAN or might become so, with any other spin that lay lowest in PBEsol but that neither of the two could hold, and the hybrid hasn't tested any other charge. The valence-band top is the perfect cell's highest level, moved by r²SCAN's step from its k-point to the true top, and the gap of 2.1 eV is HSE06's by our DFT code. These values leave out spin–orbit coupling, which narrows the ground state's gap by 0.28 eV.", "As the Fermi level rises through the gap, the defect's charge goes from +4 to +3, then +2, then 0. (+4/+3) lies 1.00 eV above the valence-band top and 1.13 eV below the conduction-band bottom. (+3/+2) lies 1.38 eV above the valence-band top and 0.75 eV below the conduction-band bottom. (+2/0) lies 1.54 eV above the valence-band top and 0.58 eV below the conduction-band bottom. It takes more than one electron at once, but there the charge +1 lies 0.06 eV higher, so near that a negative U isn't shown. No negative state was found to be stable in the gap.", "Counting from the valence-band top, the study from r²SCAN+rVV10's energies, in the same gap, has (+5/+4) at 0.01 eV; (+4/+3) at 0.93 eV; (+3/+2) at 1.19 eV; (+2/0) at 1.69 eV.", "At a charge of +3, with two unpaired electrons and 54% of the atoms' spin on one Pa, it has 6 S at 2.63 to 2.92 Å and 1 Rb at 3.14 Å, and one Rb atom has moved 1.4 Å away from it. At a charge of +2, with three unpaired electrons and 81% of the atoms' spin on three Pa, it has 6 S at 2.65 to 2.97 Å and 1 Rb at 3.15 Å, and one Rb atom has moved 1.4 Å away from it. At a charge of +4, with one unpaired electron and 91% of the atoms' spin on one Pa, it has 8 S at 2.77 to 3.14 Å and 1 Rb at 3.16 Å, and one Rb atom has moved 1.7 Å away from it. At a charge of 0, with three unpaired electrons and 93% of the atoms' spin on five Pa, it has 6 S at 2.65 to 3.00 Å and 1 Rb at 3.14 Å, and one Rb atom has moved 1.3 Å away from it.", "At a charge of 0, HSE06 leaves a force of 1.0 eV/Å, net of any in the perfect cell, on an atom, so that state might gain up to some tenths of an eV by relaxing.", "Where Pa has a partly filled d or f shell, its levels are less sure, since its structures and spins come from semilocal functionals, and a hybrid too can misplace such a shell. Much of the conduction-band bottom lies on Pa, whose 5f levels r²SCAN+rVV10 misplaces, so the defect's levels are less sure than usual.", "In r²SCAN another spin lay about as low at a charge of +2. The hybrid may not have been run with that spin, so such a charge may be more stable than it seems here."], "on_the_method": {"known_error": "This sort of defect wasn't checked systematically, but donors' levels deeper than 0.1 eV were 0.3 eV from measured ones on average, and anion vacancies' 0.5 eV."}}, "run_times": {"this_property": ["Our DFT code, r²SCAN single point, 2 runs (5 atoms): 4 s (54 k-points) and 6 s (256 k-points) on 4 vCPUs (AMD EPYC).", "Our DFT code, r²SCAN single point with band energies, 3 runs (5 atoms): from 4 s (54 k-points, bands at 9 k-points) to 6 s (128 k-points, bands at 4 k-points) on 4 vCPUs, summing to 16 s.", "Our DFT code, HSE06 single point (5 atoms, 54 k-points): 8 s on 16 vCPUs (Intel Xeon).", "Our DFT code, r²SCAN DFPT Γ-point phonons, permittivity and Born charges with their ground state (5 atoms, 5×5×5 k-mesh, 6×6×6 k-mesh for the field's response in a reduced basis, 10×10×10 k-mesh for the sum of the electric susceptibility): 2.3 min on 4 vCPUs (Intel Xeon).", "pydefect, finite-size charge corrections, 37 runs: 1 to 3 s each on 4 vCPUs (AMD EPYC), summing to 81 s.", "Its runs, timed or not, include those on the perfect crystal, and the semilocal search for the defect's structures."]}}